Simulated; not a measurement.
{"formula": "AlCrGeO6", "space_group": "P4_2nm", "property": "Bader charges", "method": {"name": "r²SCAN+U (U = 1 eV on Cr), with Bader's analysis of the density", "program": "our DFT code", "known_error": "In our tests on over 100 crystals, our DFT code's and VASP's mean charges of an element differed by 0.01 e in the median, and by about 0.3 e at most, in perchlorates, where our DFT code's match a calculation with all the electrons."}, "notes": ["A Bader charge is not an oxidation state: in a salt it's usually smaller, and in an alloy it also counts how the atoms share the space.", "Our own script averages the atoms' charges, and gives any maximum of the density on a bond between two like atoms of a non-metal or metalloid to those atoms.", "Electrons between the atoms, as in an electride, count as an atom's unless the density has a maximum there.", "The remaining notes are on the crystal's structure and ground state.", "r²SCAN+U can choose the wrong magnetic order, or give one to a crystal that really has none."], "caution": "The crystal's structure or ground state is in some doubt; see the notes after the results.", "values": {"mean_charges_e": {"Al": 2.6, "Cr": 2.23, "Ge": 2.58, "O": -1.23}, "mean_basin_volumes_Å3": {"Al": 3.1, "Cr": 6.3, "Ge": 6.0, "O": 11.2}}, "structure": {"cell": {"a": 4.382, "c": 8.584}, "sites": [["Al", "2a", 0, 0, 0], ["Cr", "2a", 0, 0, 0.3327], ["Ge", "2a", 0, 0, 0.6671], ["O", "4c", 0.1957, 0.1957, 0.1671], ["O", "4c", 0.195, 0.195, 0.4989], ["O", "4c", 0.1992, 0.1992, 0.8329]], "relaxed_in": "r²SCAN+U (U = 1 eV on Cr)", "starting_structure": "a calculated one from the Alexandria database"}, "ground_state": {"method": "r²SCAN+U", "program": "our DFT code", "energy_above_hull_meV_per_atom": 76, "magnetic_order": "ferromagnetic"}, "notes_on_the_results": {"notes": ["The remaining notes are on the crystal's structure and ground state.", "The crystal comes out as a metal with its U, which suits insulators: a U favours moments, and an order of charges or orbitals that would open a gap can be missed."]}, "run_times": {"this_property": ["Our DFT code, r²SCAN+U single point with Bader charges (18 atoms, 512 k-points, spin-polarised): 42 s on 16 vCPUs (AMD EPYC)."]}}